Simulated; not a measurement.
{"formula": "Cu2O3", "space_group": "R-3c", "property": "dielectric response", "method": {"name": "r²SCAN finite displacements for the vibrations and the Born charges, by forces and Berry phases, and PBEsol+U (U = 7 eV on Cu) perturbation theory for the electronic permittivity, at 0 K, in its magnetic order", "program": "dft", "known_error": "In our tests on magnetic insulators, nearly all with a U, PBEsol's electronic permittivity on its own structures was typically 17% above the measured one (17 crystals, whose mean errors ran from 5 to 40%), and in CrN, where it stood in as it does here, both permittivities were about 35% above those of one measured film."}, "notes": ["The indices and the reflectance, at normal incidence, hold well below the gap and above the vibrations, and the polarisability is by Clausius and Mossotti's relation. A single permittivity is a mean over directions, and the single index and the reflectance follow from the mean electronic permittivity. The principal indices are listed lowest first, and the birefringence is their spread.", "Tensors have x along a and y in the plane of a and b, and a Born tensor is that of the atom at its site's listed position, with a row for each direction of the field.", "The listed frequencies are harmonic, at Γ and transverse, with each degenerate set given once. Stability away from Γ wasn't calculated.", "The remaining notes are on the crystal's structure and ground state.", "r²SCAN can choose the wrong magnetic order, or give one to a crystal that really has none."], "caution": "Some of these results are doubtful; see the notes after them.", "structure": {"cell": {"a": 4.915, "c": 13.437}, "sites": [["Cu", "12c", 0, 0, 0.1521], ["O", "18e", 0.3055, 0, 0.25]], "relaxed_in": "r²SCAN", "starting_structure": "a calculated one from the Alexandria database"}, "values": {"static_permittivity": 55.1, "electronic_permittivity": 49.5, "ionic_permittivity": 5.56, "refractive_index": 7.04, "principal_refractive_indices": [6.742, 7.178, 7.178], "birefringence": 0.437, "reflectance_below_the_gap": 0.564, "electronic_polarisability_Å3_per_formula_unit": 10.5, "static_permittivity_tensor": [[56.2, 0, 0], [0, 56.2, 0], [0, 0, 52.7]], "electronic_permittivity_tensor": [[51.5, 0, 0], [0, 51.5, 0], [0, 0, 45.4]], "born_charges_e": [{"site": "Cu", "mean": 2.95, "tensor": [[2.71, 0.88, 0], [-0.88, 2.71, 0], [0, 0, 3.42]]}, {"site": "O", "mean": -1.97, "tensor": [[-2.4, 0, 0], [0, -1.22, 0.55], [0, 0.98, -2.28]]}], "infrared_active_frequencies_cm-1": [243, 344, 376, 484, 497, 498], "permittivity_that_each_adds": [0.39, 0.52, 0.28, 0.04, 2.44, 1.89], "other_optical_frequencies_cm-1": [203, 253, 259, 288, 331, 333, 410, 419, 523, 535, 571, 591], "highest_polar_longitudinal_frequency_cm-1": 529}, "ground_state": {"method": "r²SCAN", "program": "dft", "energy_above_hull_meV_per_atom": 66, "magnetic_order": "antiferromagnetic"}, "notes_on_the_results": {"notes": ["Perturbation theory here doesn't take r²SCAN with spin, so the electronic permittivity is PBEsol+U's, on the same structure. HSE06 gave no electronic permittivity. The response to a field didn't converge with the k-points of our usual mesh, and no finer one was run. So PBEsol stood in for HSE06, with a U of 7 eV on Cu. In our tests PBEsol+U's value was 8 to 34% above HSE06's in seven magnets, and 81% in one with a narrow gap, so it doesn't compare well with another crystal's in HSE06.", "Of the 5.56 that the ions add to the mean permittivity, 2.44 comes from the vibration at 497 cm⁻¹ (kinetic energy 79% O and 21% Cu), 1.89 from that at 498 cm⁻¹ (84% O and 16% Cu) and 0.52 from that at 344 cm⁻¹ (89% O and 11% Cu). The lowest vibration that adds 0.1 or more is at 243 cm⁻¹ (95% Cu), and adds 0.39. The polar vibrations' mean frequency, weighted by what each adds and taken over inverse squares, is 426 cm⁻¹.", "The lowest optical vibration's kinetic energy is 94% Cu, and the highest one's 96% O.", "With so narrow a gap the electronic permittivity can be far off.", "Whether it has a gap depends on its magnetic state, since it is a metal in at least one other that was tried.", "The structure's symmetry forbids piezoelectricity.", "For comparison, the crystal was relaxed again and calculated wholly in PBEsol, with a U of 7 eV on Cu. Its volume there is 1.9% larger. That gives a mean electronic permittivity of 51.46 and a static one of 56.5, with the lowest vibration at 186 cm⁻¹. That relaxation, and any run in PBEsol with phonons or Berry phases, count in this record's times, but not in its values.", "A separate calculation in HSE06, on the structure that is given, and free to go on to a finer k-mesh, gave a mean electronic permittivity of 13.97. HSE06 was usually the nearer to measurement in our tests on magnets, so this record's electronic permittivity and indices may be too high by more than its known error says. But with so narrow a gap HSE06's can be far off too.", "The remaining notes are on the crystal's structure and ground state.", "Without a U, the gap in r²SCAN of a compound with moments on an open d shell can be several times too narrow."]}, "run_times": {"this_property": ["r²SCAN finite-difference Γ-point phonons with their ground state (10 atoms, 432 k-points, spin-polarised): 6.1 min on 16 vCPUs (AMD EPYC).", "r²SCAN single point with Berry-phase polarisation, 6 runs (10 atoms, 8×8×8 k-mesh, spin-polarised): 29 s to 3.5 min each on 16 vCPUs, summing to 11 min.", "HSE06 single point (10 atoms, 108 k-points, spin-polarised): 20 s on 16 vCPUs (AMD EPYC).", "HSE06 DFPT permittivity and Born charges with their ground state (10 atoms, 108 k-points, spin-polarised): 29 min on 16 vCPUs (AMD EPYC).", "PBEsol+U single point, 13 runs (10 atoms, spin-polarised): from 5 s (4×4×4 k-mesh, light settings) to 25 s (100 k-points) on 4 vCPUs (AMD EPYC), summing to 3.0 min.", "PBEsol+U search for the lowest filling of the orbitals, 3 runs (10 atoms, 3×3×3 k-mesh, spin-polarised, light settings): 3 to 5 s each on 4 vCPUs (AMD EPYC), summing to 12 s.", "PBEsol+U single point with band energies, 5 runs (10 atoms, 432 k-points, spin-polarised): from 11 s (bands at 165 k-points) to 16 s (bands at 250 k-points) on 16 vCPUs (AMD EPYC), summing to 65 s.", "PBEsol+U single point with band energies (10 atoms, 432 k-points, bands at 90 k-points, spin-polarised): 19 s on 4 vCPUs (AMD EPYC).", "PBEsol+U DFPT permittivity and Born charges with their ground state (10 atoms, 432 k-points, 1,024-point k-mesh for the field's response in a reduced basis, 3,888-point k-mesh for the sum of the electric susceptibility, spin-polarised): 9.8 min on 32 vCPUs (AMD EPYC).", "PBEsol+U relaxation (10 atoms, 6×6×6 k-mesh, spin-polarised, 6 steps): 12 s on 16 vCPUs (AMD EPYC).", "PBEsol+U DFPT Γ-point phonons, permittivity and Born charges with their ground state (10 atoms, 432 k-points, spin-polarised): 35 min on 16 vCPUs (AMD EPYC).", "Together these used 28 vCPU-hours."]}}